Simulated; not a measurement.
{"conductor": "TaC (rock salt)", "space_group": "Fm-3m (225)", "shape": "a free-standing (100) film", "atoms_in_the_bare_cut's_repeat": "Ta5C5", "nominal_thickness_nm_at_r²SCAN's_lattice": 1.12, "series": ["The (100) films of TaC (rock salt)", "Conductors' bare films of about 1.15 nm in thickness"], "about": "The ballistic conductance counts the channels that are open along the current, with the atoms at rest. It's the most that this perfect periodic structure could pass, with ideal contacts, and isn't a resistivity: a real line conducts far less once it's longer than a mean free path, and roughness can scatter its surface's states most.", "method": "Plane-wave PAW DFT in VASP, in r²SCAN, PBEsol, RPBE and PBEsol+SOC, at 450 eV, with the datasets C and Ta_pv, about 15 Å of vacuum and no dipole correction. The structure is r²SCAN's, and in PBEsol and RPBE it's scaled evenly to that method's own bulk volume, without being relaxed again. PBEsol+SOC adds spin–orbit coupling to PBEsol's converged potential, without further self-consistency. The self-consistent run, which gives the work function, has a Gaussian smearing of 0.06 eV, and k-points that span 60 Å or more. In its fixed potential we took the bands and their slopes at 1455 k-points in r²SCAN, on a mesh that is 4 times as fine near the Fermi level. Our own script then continued each level linearly across its cell of that mesh, found the chemical potential at 300 K, and averaged the number of open channels over the electrons' energies. The bulk's values are calculated likewise, along the same direction. The nominal thickness is that of a layer that holds the conductor's atoms at the bulk's mean volume for an atom. The excess energy is at 0 K, over as much of the bulk crystal as its atoms make. 1 fΩ m² is 10⁻¹⁵ Ω m², and one quantum is 77.5 µS.", "structure_found_by": "It's a flat cut through the crystal. It keeps r²SCAN's bulk lattice along its plane, in the shortest repeat. PBEsol relaxed all its atoms, both as cut and from a shaken start with no symmetry. The shaken one ended no lower, to within 5 meV, so r²SCAN then relaxed the other. Longer repeats and other packings weren't searched, so it needn't be the lowest form, and a real film might reconstruct or break up. r²SCAN's relaxation has 0.1 eV of smearing, and k-points that span 40 Å or more. With those it also tried a start with parallel moments and one with mixed signs. No moment of 0.1 μB stayed that lowers the cell by 3 meV, so the final runs start with no spin.", "tests": "Our sums gave free electrons' exact conductance within 1% in one, two and three dimensions, but they can miscount at a node or a small gap, usually upwards, unless the mesh there is very fine. Several metals' bulk conductances are within about 1% of those that a second code, our DFT code, gave by another method, and CoSi's and CuAl2's within 3%. A finer mesh moved most tested bulks' by at most about 1%. In seven films, of Cu, Ru, Mo, NiAl, MoP, CoSi and NbAs, a cutoff of 600 eV, 5 Å more vacuum, denser k-points or a finer mesh for the bands moved r²SCAN's conductance by at most 1.1%, its excess energy by 0.4% and its work function by 0.03 eV (0.7%). ", "lab_check": "The conductance hasn't been checked against measurements. The work functions missed our check, on 24 clean faces of ten elements, in films of 1.5 nm or more, against Derry, Kern and Worth's recommended values (as arXiv:1902.07811 quotes them). On average r²SCAN's were 0.28 eV (5.9%) off, PBEsol's 0.20 eV (4.2%) and RPBE's 0.41 eV (8.7%), mostly too low, where our mark was 5%. Their changes between faces were 38 to 43% off, against a mark of 35%, though about 89% had the right sign.", "results": {"r²SCAN": {"ballistic_conductance_along": {"[011]": {"in_quanta_of_2e2_over_h_per_nm_of_width": 14.9, "per_area_of_the_cross_section_per_fOhm_m2": 1.04, "the_bulk's_per_fOhm_m2": 1.07, "over_the_bulk's": 0.965, "quanta_with_the_chemical_potential_shifted_by_eV": {"-0.2": 14.5, "-0.1": 14.7, "+0.1": 15.1, "+0.2": 15.3}, "conductivity_over_the_bulk's_if_all_states_had_one_lifetime": 0.841}, "[001]": {"in_quanta_of_2e2_over_h_per_nm_of_width": 13.8, "per_area_of_the_cross_section_per_fOhm_m2": 0.959, "the_bulk's_per_fOhm_m2": 0.941, "over_the_bulk's": 1.02, "quanta_with_the_chemical_potential_shifted_by_eV": {"-0.2": 13.8, "-0.1": 13.8, "+0.1": 13.8, "+0.2": 13.8}, "conductivity_over_the_bulk's_if_all_states_had_one_lifetime": 0.841}}, "density_of_states_at_the_chemical_potential_per_eV_and_atom_of_the_conductor": 0.302, "the_bulk's_density_of_states": 0.3, "work_function_eV": 3.56, "excess_energy_eV_per_atom": 0.207, "excess_energy_per_nominal_surface_J_m2": 1.66}, "PBEsol": {"lengths_scaled_by": 0.9945, "ballistic_conductance_along": {"[011]": {"in_quanta_of_2e2_over_h_per_nm_of_width": 14.9, "per_area_of_the_cross_section_per_fOhm_m2": 1.04, "the_bulk's_per_fOhm_m2": 1.08, "over_the_bulk's": 0.961, "quanta_with_the_chemical_potential_shifted_by_eV": {"-0.2": 14.0, "-0.1": 14.6, "+0.1": 15.1, "+0.2": 15.3}, "conductivity_over_the_bulk's_if_all_states_had_one_lifetime": 0.824}, "[001]": {"in_quanta_of_2e2_over_h_per_nm_of_width": 13.9, "per_area_of_the_cross_section_per_fOhm_m2": 0.967, "the_bulk's_per_fOhm_m2": 0.951, "over_the_bulk's": 1.02, "quanta_with_the_chemical_potential_shifted_by_eV": {"-0.2": 13.5, "-0.1": 13.8, "+0.1": 13.8, "+0.2": 13.9}, "conductivity_over_the_bulk's_if_all_states_had_one_lifetime": 0.824}}, "density_of_states_at_the_chemical_potential_per_eV_and_atom_of_the_conductor": 0.319, "the_bulk's_density_of_states": 0.309, "work_function_eV": 3.73, "excess_energy_eV_per_atom": 0.225, "excess_energy_per_nominal_surface_J_m2": 1.83}, "RPBE": {"lengths_scaled_by": 1.0068, "ballistic_conductance_along": {"[011]": {"in_quanta_of_2e2_over_h_per_nm_of_width": 14.8, "per_area_of_the_cross_section_per_fOhm_m2": 1.02, "the_bulk's_per_fOhm_m2": 1.06, "over_the_bulk's": 0.966, "quanta_with_the_chemical_potential_shifted_by_eV": {"-0.2": 14.2, "-0.1": 14.5, "+0.1": 15.0, "+0.2": 15.2}, "conductivity_over_the_bulk's_if_all_states_had_one_lifetime": 0.834}, "[001]": {"in_quanta_of_2e2_over_h_per_nm_of_width": 13.8, "per_area_of_the_cross_section_per_fOhm_m2": 0.948, "the_bulk's_per_fOhm_m2": 0.929, "over_the_bulk's": 1.02, "quanta_with_the_chemical_potential_shifted_by_eV": {"-0.2": 13.5, "-0.1": 13.8, "+0.1": 13.7, "+0.2": 13.7}, "conductivity_over_the_bulk's_if_all_states_had_one_lifetime": 0.834}}, "density_of_states_at_the_chemical_potential_per_eV_and_atom_of_the_conductor": 0.328, "the_bulk's_density_of_states": 0.321, "work_function_eV": 3.47, "excess_energy_eV_per_atom": 0.172, "excess_energy_per_nominal_surface_J_m2": 1.36}, "PBEsol+SOC": {"lengths_scaled_by": 0.9945, "ballistic_conductance_along": {"[011]": {"in_quanta_of_2e2_over_h_per_nm_of_width": 14.5, "per_area_of_the_cross_section_per_fOhm_m2": 1.01, "the_bulk's_per_fOhm_m2": 1.08, "over_the_bulk's": 0.933, "quanta_with_the_chemical_potential_shifted_by_eV": {"-0.2": 13.4, "-0.1": 14.0, "+0.1": 14.6, "+0.2": 14.8}, "conductivity_over_the_bulk's_if_all_states_had_one_lifetime": 0.77}, "[001]": {"in_quanta_of_2e2_over_h_per_nm_of_width": 13.5, "per_area_of_the_cross_section_per_fOhm_m2": 0.94, "the_bulk's_per_fOhm_m2": 0.948, "over_the_bulk's": 0.992, "quanta_with_the_chemical_potential_shifted_by_eV": {"-0.2": 12.9, "-0.1": 13.3, "+0.1": 13.5, "+0.2": 13.4}, "conductivity_over_the_bulk's_if_all_states_had_one_lifetime": 0.77}}, "density_of_states_at_the_chemical_potential_per_eV_and_atom_of_the_conductor": 0.329, "the_bulk's_density_of_states": 0.312}}, "agreement_on_the_conductance_per_area": {"[011]": {"range_across_methods_as_percent_of_their_mean": 3, "it_is": "below the bulk's in every method"}, "[001]": {"range_across_methods_as_percent_of_their_mean": 3, "it_is": "within 3% of the bulk's in at least one method"}}, "inside_the_film": {"about": "In r²SCAN. The shares of the conductance along [011] weigh each state by its projections on the atoms' spheres, which favour d orbitals.", "layers": 5, "spacings_of_the_top_layers_in_the_bulk_and_here_A": [[2.234, 2.205], [2.234, 2.232], [2.234, 2.232]], "percent_of_the_conductance_by_layer_from_the_top": [["TaC", 19.4], ["TaC", 21.2], ["TaC", 18.8], ["TaC", 21.2], ["TaC", 19.4]]}, "structure_in_r²SCAN": {"repeat_A": [[3.1587, 0.0, 0.0], [0.0, 3.1587, 0.0]], "currents'_directions": {"[011]": [1.0, 0.0, 0.0], "[001]": [0.707, 0.707, 0.0]}, "atoms_A": [["C", 1.579, 1.579, 7.413], ["Ta", 0.0, 0.0, 7.612], ["C", 0.0, 0.0, 9.713], ["Ta", 1.579, 1.579, 9.723], ["C", 1.579, 1.579, 11.95], ["Ta", 0.0, 0.0, 11.95], ["C", 0.0, 0.0, 14.187], ["Ta", 1.579, 1.579, 14.177], ["C", 1.579, 1.579, 16.487], ["Ta", 0.0, 0.0, 16.288]]}, "run_times": ["r²SCAN relaxation of a bulk crystal, in VASP, 2 runs (2 atoms): 13 to 32 s each on 16 vCPUs (AMD EPYC, Intel Xeon).", "r²SCAN bands of a bulk crystal, in VASP (2 atoms): 261 s on 16 vCPUs (Intel Xeon).", "PBEsol relaxation of a bulk crystal, in VASP, 2 runs (2 atoms): 7 to 17 s each on 16 vCPUs (AMD EPYC, Intel Xeon).", "PBEsol bands of a bulk crystal, in VASP (2 atoms): 81 s on 16 vCPUs (Intel Xeon).", "RPBE relaxation of a bulk crystal, in VASP, 2 runs (2 atoms): 14 to 15 s each on 16 vCPUs (AMD EPYC, Intel Xeon).", "RPBE bands of a bulk crystal, in VASP (2 atoms): 110 s on 16 vCPUs (Intel Xeon).", "PBEsol bands with spin–orbit coupling of a bulk crystal, in VASP (2 atoms): 362 s on 16 vCPUs (Intel Xeon).", "PBEsol relaxation of a film, in VASP, 2 runs (10 atoms): 84 to 282 s each on 16 vCPUs (AMD EPYC).", "r²SCAN relaxation of a film, in VASP (10 atoms): 238 s on 16 vCPUs (AMD EPYC).", "r²SCAN single point of a film, in VASP, 2 runs (10 atoms): 299 to 326 s each on 16 vCPUs (AMD EPYC, Intel Xeon).", "r²SCAN bands of a film, in VASP (10 atoms): 3,321 s on 16 vCPUs (Intel Xeon).", "r²SCAN single point of a bulk crystal, in VASP (2 atoms): 70 s on 16 vCPUs (Intel Xeon).", "PBEsol bands of a film, in VASP (10 atoms): 1,190 s on 16 vCPUs (Intel Xeon).", "PBEsol single point of a bulk crystal, in VASP (2 atoms): 22 s on 16 vCPUs (AMD EPYC).", "RPBE bands of a film, in VASP (10 atoms): 1,260 s on 16 vCPUs (AMD EPYC).", "RPBE single point of a bulk crystal, in VASP (2 atoms): 25 s on 16 vCPUs (AMD EPYC).", "PBEsol bands with spin–orbit coupling of a film, in VASP (10 atoms): 7,155 s on 16 vCPUs (AMD EPYC)."]}